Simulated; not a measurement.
{"formula": "HoPO4", "space_group": "I4_1/amd", "property": "Seebeck coefficient against doping and temperature", "of": {"carriers": "electrons"}, "method": {"name": "Boltzmann equation at a constant relaxation time, on HSE06's bands without spin–orbit coupling, as our own script fitted them to its levels and r²SCAN's", "program": "Our DFT code and BoltzTraP2 26.3.1", "known_error": "In our only tests with gaps over 1 eV in r²SCAN, on three oxides and TiCoSb, whose gaps reach 2.2 eV, it fell short of all 14 measured coefficients, typically by a third. Those tests were with spin–orbit coupling."}, "notes": ["BoltzTraP2 interpolated the bands from 193 k-points that symmetry leaves distinct, and misses further points near the edges by about 3 meV.", "Each mass is that of one parabolic band with as many electrons and the same conductivity or Seebeck coefficient.", "The values without an axis are for grains of all orientations side by side.", "While one sign of carrier conducts, the coefficient depends on how the relaxation time changes with energy, and not on its length. The second set of values has scattering in proportion to the density of states, which in doped crystals missed measurements by more, nearly always falling short, and sometimes had the wrong sign.", "Doping only moves the Fermi level in the static crystal's bands, which is crude at 10²¹ per cm³. Phonon drag and polarons are left out, and whether the crystal can be so doped or so heated isn't calculated.", "The remaining notes are on the crystal's structure and ground state.", "Ho is calculated as trivalent, with its 4f electrons held in the core, so their moment and levels are left out. Its PAW file is pslibrary's, regenerated with an added f projector that was set by agreement with VASP.", "The gap in r²SCAN is usually too narrow, but the 4f levels that are left out, above all Pr's and Tb's, can really lie inside a wide gap, and make the real one narrower still."], "caution": "Some of these results are doubtful; see the notes after them.", "structure": {"origin_choice": 2, "cell": {"a": 6.862, "c": 5.993}, "sites": [["Ho", "4a", 0, 0.75, 0.125], ["P", "4b", 0, 0.25, 0.375], ["O", "16h", 0, 0.0746, 0.2146]], "relaxed_in": "r²SCAN", "starting_structure": "a measured one from the Crystallography Open Database"}, "values": {"net_doping_per_cm3": [1e+18, 1e+19, 1e+20, 1e+21], "seebeck_coefficient_microvolt_per_K": {"300 K": [-649, -452, -264, -103], "600 K": [-750, -552, -356, -171], "900 K": [-802, -603, -406, -214]}, "seebeck_coefficient_with_scattering_by_density_of_states_microvolt_per_K": {"300 K": [-489, -296, -141, -56], "600 K": [-650, -452, -263, -112], "900 K": [-728, -530, -335, -160]}, "seebeck_coefficient_by_axis_microvolt_per_K": {"a": {"300 K": [-650, -453, -265, -103], "600 K": [-753, -555, -358, -174], "900 K": [-806, -608, -411, -220]}, "c": {"300 K": [-646, -449, -262, -103], "600 K": [-744, -546, -349, -162], "900 K": [-786, -588, -390, -196]}}, "conductivity_over_relaxation_time_1e18_per_ohm_m_s": {"300 K": [0.024, 0.24, 2.3, 21], "600 K": [0.02, 0.2, 2.0, 18], "900 K": [0.017, 0.17, 1.7, 16]}, "conductivity_over_relaxation_time_by_axis_1e18_per_ohm_m_s": {"a": {"300 K": [0.026, 0.26, 2.5, 23], "600 K": [0.022, 0.22, 2.2, 20], "900 K": [0.019, 0.19, 1.9, 18]}, "c": {"300 K": [0.019, 0.19, 1.8, 16], "600 K": [0.016, 0.16, 1.5, 14], "900 K": [0.013, 0.13, 1.3, 12]}}, "fermi_level_above_the_conduction_band_bottom_eV": {"300 K": [-0.11, -0.05, 0.01, 0.11], "600 K": [-0.31, -0.19, -0.06, 0.08], "900 K": [-0.52, -0.34, -0.16, 0.04]}, "conductivity_mass_in_electron_masses": {"300 K": [1.2, 1.2, 1.2, 1.4], "600 K": [1.4, 1.4, 1.4, 1.6], "900 K": [1.6, 1.6, 1.7, 1.8]}, "seebeck_mass_in_electron_masses": {"300 K": [3.3, 3.4, 3.5, 3.7], "600 K": [3.7, 3.7, 3.7, 3.7], "900 K": [3.6, 3.6, 3.6, 3.6]}, "highest_power_factor_over_relaxation_time_1e10_W_per_m_K2_s": {"300 K": 23, "600 K": 53, "900 K": 74}, "doping_at_that_power_factor_per_cm3": {"300 K": 5e+20, "600 K": 1e+21, "900 K": 1e+21}, "seebeck_coefficient_at_that_power_factor_microvolt_per_K": {"300 K": -142, "600 K": -171, "900 K": -214}, "gap_of_these_bands_eV": 8.06}, "ground_state": {"method": "r²SCAN", "program": "our DFT code", "energy_above_hull_meV_per_atom": 0, "magnetic_order_without_4f_moments": "none"}, "notes_on_the_results": {"notes": ["The bands are r²SCAN's, corrected by a fit to HSE06's own levels at 57 k-points. Near the edges the fit misses a point that is left out of it by about 4 meV, on average.", "The bands have a gap of 8.06 eV, against a gap of 6.88 eV in r²SCAN. The 4f electrons of Ho are held in the core. That leaves out their moments, which would scatter the carriers, and their levels, which may lie in the gap and trap them.", "Within 0.3 eV of their bottom, the conduction bands have minima at Γ (one valley) and at a point near k = (0.35, 0.35, 0) (4 valleys, 0.02 eV higher). Here k is in the reciprocal axes of the conventional cell. Valleys with a barrier of under 15 meV between them count as one.", "These bands leave out spin–orbit coupling, which our DFT code can't give with the PAW files that we made to hold 4f in the core. It would change the coefficient wherever it splits or moves a band's edge. In VASP's r²SCAN, the bands have a gap of 6.85 eV with it, and a gap of 6.88 eV without.", "The highest power factor is sought among the dopings of 10¹⁷ to 10²¹ per cm³ that give the coefficient the carriers' own sign, and leave the Fermi level within 0.5 eV of the gap. At 600 and 900 K it is still rising at one of those limits.", "The remaining notes are on the crystal's structure and ground state.", "Learned potentials relaxed some other structures of this formula and put them higher, and DFT didn't calculate them, so one may still be lower."]}, "run_times": {"this_property": ["Our DFT code, r²SCAN single point with band energies, 4 runs (12 atoms, 4×4×4 k-mesh): from 7 s (bands at 6 k-points) to 13 s (bands at 36 k-points) on 4 vCPUs (AMD EPYC), summing to 41 s.", "Our DFT code, r²SCAN single point with band energies (12 atoms, 4×4×4 k-mesh, bands at 162 k-points): 10 s on 16 vCPUs (AMD EPYC).", "Gaussian-process model of a hybrid's correction to the bands, 3 runs: 1 to 2 s each on 4 vCPUs, summing to 5 s.", "Our DFT code, HSE06 single point with band energies, 2 runs (12 atoms, 32 k-points, light settings): 73 s (bands at 20 k-points) and 2.2 min (bands at 28 k-points) on 16 vCPUs (AMD EPYC).", "BoltzTraP2, band interpolation and Boltzmann transport (12 atoms, 11 bands, 193 irreducible k-points): 7 s on 4 vCPUs (Intel Xeon).", "BoltzTraP2, band interpolation and search for valleys (12 atoms, 11 bands, 193 irreducible k-points): 2 s on 4 vCPUs (Intel Xeon).", "Together these used 61 vCPU-minutes."]}}